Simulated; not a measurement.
{"material": "amorphous Ga₉₁In₉ oxide", "family": "amorphous oxide semiconductors", "design": {"base": "Ga", "second": "In", "second_percent": 9, "third": null, "third_percent": 0, "fourth": null, "fourth_percent": 0}, "nominal_atomic_percent": {"Ga": 36.4, "In": 3.6, "O": 60.0}, "method": "One cell of this glass, which learned potentials quenched from the melt and DFT then relaxed. One cell's values scatter about the glass's. Springs kept the hot anions from pairing. So fast a quench leaves more disorder than a real glass has, and the composition may really crystallise or unmix. VASP then calculated the cells in r²SCAN+rVV10 at one k-point, without spin. A cell counts as relaxed if no force is over 0.15 eV/Å. A learned potential proposes how the ions follow a strain or a field, and directions in which it slides are pinned. That can leave one cell's modulus a fifth too high. The moduli are Voigt's averages, an upper bound. Neighbours are counted within 1.32 times the cation's usual distance to its three nearest anions, and their means are over the cations. The mean bond length averages each kind of bond's median. The formation energy is from the elements' crystals and molecules, whose runs had their own cutoff and k-meshes, with no correction. The electrons' responses are plain r²SCAN's. The spectrum is of independent electrons on a finer mesh, with the empty bands raised by HSE06's shift. Tauc's line is fitted where α is 30,000 to 200,000 per cm, and no gap is given where it ends well below the cells' lowest transitions. The index is at 633 nm, from ε∞ in a finite field, with that spectrum's dispersion.", "check_against_measurements": {"summary": "Against measurements on dense films and bulk glasses of oxides and oxynitrides, this method's mean error, and its root-mean-square error in a change, were: density 1% low and 5% (45 cases); Young's modulus 18% low and 21% (29 cases); index 1% high and 3% (34 cases); dielectric constant κ 3% low and 37% (76 cases); Tauc gap 13% low and 23% (31 cases, and 1 with no value). Over amorphous materials of all sorts, they were 1% high and 2% for 50 bond lengths, and 1% high and 13% for 53 coordination numbers. No formation energy or thermal conductivity was compared.", "properties": {"density": {"bar": "met", "least_change_taken_as_resolved": "12%"}, "Young's modulus": {"bar": "missed, with an error in a change of 21% (23% among films), against a bar of 11% and 64% for predicting no change", "least_change_taken_as_resolved": "26%"}, "refractive index": {"bar": "missed, with an error in a change of 4.1% among films, against a bar of 3.5% and 19% for predicting no change", "least_change_taken_as_resolved": "7%"}, "dielectric constant κ": {"bar": "missed, with an error in a change of 37% (45% among films), against a bar of 15% and 90% for predicting no change", "least_change_taken_as_resolved": "57%"}, "mean bond length": {"bar": "missed, with an error in a change of 2.7% among films, against a bar of 2% and 22% for predicting no change", "least_change_taken_as_resolved": "4%"}, "mean coordination number": {"bar": "missed, with an error in a change of 13% (15% among films), against a bar of 10% and 69% for predicting no change", "least_change_taken_as_resolved": "17%"}}}, "atoms_in_the_cell": {"Ga": 36, "In": 4, "O": 60}, "density_g_per_cm3": 5.575, "youngs_modulus_gpa": 129.394, "mean_coordination": 4.875, "mean_bond_length_angstrom": 1.934, "formation_energy_ev_per_atom": -1.991, "bulk_modulus_gpa": 109.869, "shear_modulus_gpa": 49.625, "failures": [], "structure_from_the_learned_potential": {"cubic_cell_side_angstrom": 10.56, "positions_angstrom": {"Ga": [[6.149, 6.139, 5.601], [6.738, 9.818, 7.094], [9.656, 4.528, 2.083], [8.769, 8.169, 6.015], [7.104, 2.435, 1.581], [1.917, 8.951, 4.681], [1.75, 1.751, 0.151], [7.975, 0.54, 4.686], [1.934, 4.393, 2.372], [2.008, 10.065, 2.042], [7.34, 2.503, 7.324], [7.904, 9.908, 1.857], [5.714, 6.528, 0.317], [10.507, 6.189, 4.459], [3.846, 8.048, 7.109], [4.046, 10.54, 8.473], [1.282, 10.057, 8.139], [7.562, 7.324, 3.061], [0.165, 0.504, 5.868], [9.271, 3.053, 9.727], [10.496, 1.345, 2.913], [1.211, 2.537, 7.961], [4.061, 2.11, 2.215], [10.494, 7.523, 1.925], [4.974, 9.602, 4.071], [4.314, 2.997, 7.697], [0.513, 3.378, 5.27], [9.359, 5.048, 7.039], [6.96, 0.637, 9.878], [3.097, 4.648, 10.07], [2.785, 7.216, 0.828], [7.912, 3.683, 4.465], [1.067, 6.913, 8.458], [6.113, 5.414, 8.316], [9.094, 8.736, 9.369], [8.852, 6.022, 10.01]], "In": [[3.598, 1.891, 5.16], [4.885, 9.778, 1.135], [3.032, 5.437, 5.761], [4.971, 4.993, 2.974]], "O": [[2.29, 0.927, 9.065], [6.004, 3.483, 8.161], [8.118, 8.652, 7.714], [1.728, 2.015, 5.975], [3.701, 8.907, 5.344], [0.467, 2.746, 9.719], [8.752, 3.435, 8.013], [1.463, 8.456, 1.19], [6.341, 8.983, 2.701], [4.482, 6.308, 4.539], [9.424, 4.413, 5.179], [2.88, 9.088, 8.392], [7.847, 2.162, 10.445], [4.966, 6.409, 7.127], [2.144, 6.269, 9.864], [7.439, 5.508, 6.946], [8.087, 9.825, 10.46], [0.376, 3.204, 2.602], [1.318, 10.541, 3.707], [4.11, 3.728, 6.02], [0.885, 7.675, 3.793], [8.941, 8.518, 2.536], [8.659, 0.686, 2.943], [3.599, 9.162, 2.707], [9.131, 6.065, 3.124], [1.388, 4.917, 4.452], [6.458, 10.146, 5.273], [2.25, 6.895, 6.993], [2.841, 3.565, 8.571], [6.462, 6.237, 1.964], [9.456, 7.518, 0.224], [7.092, 6.43, 9.604], [9.957, 6.802, 6.104], [3.272, 3.351, 3.366], [10.08, 1.822, 4.727], [3.229, 0.789, 1.211], [6.521, 0.655, 1.424], [4.469, 7.892, 0.291], [4.86, 5.215, 9.864], [1.23, 9.625, 6.252], [5.466, 3.227, 1.782], [9.159, 9.94, 5.51], [2.6, 3.349, 0.776], [8.962, 4.466, 0.349], [0.062, 0.938, 7.693], [6.457, 4.704, 4.442], [8.237, 3.345, 2.685], [0.264, 8.629, 8.747], [7.336, 7.484, 4.938], [4.633, 0.945, 3.694], [4.357, 1.245, 7.129], [7.458, 2.183, 5.49], [5.159, 0.293, 9.888], [0.636, 0.703, 1.276], [0.586, 4.073, 7.016], [9.999, 5.954, 8.577], [0.613, 5.682, 1.744], [3.317, 5.679, 1.754], [5.235, 9.15, 7.752], [7.262, 0.792, 8.016]]}}, "structure_relaxed_by_dft": {"cubic_cell_side_angstrom": 10.538, "positions_angstrom": {"Ga": [[6.127, 6.13, 5.595], [6.722, 9.795, 7.07], [9.639, 4.517, 2.08], [8.764, 8.158, 6.003], [7.089, 2.435, 1.579], [1.96, 8.926, 4.644], [1.745, 1.735, 0.14], [7.982, 0.562, 4.681], [1.934, 4.397, 2.394], [1.971, 10.045, 2.029], [7.33, 2.499, 7.313], [7.872, 9.889, 1.853], [5.701, 6.535, 0.317], [10.495, 6.183, 4.447], [3.839, 8.014, 7.112], [4.029, 10.502, 8.456], [1.274, 10.027, 8.118], [7.544, 7.311, 3.063], [0.199, 0.497, 5.835], [9.262, 3.039, 9.701], [10.462, 1.336, 2.91], [1.218, 2.542, 7.929], [4.042, 2.129, 2.174], [10.462, 7.512, 1.924], [4.976, 9.581, 4.072], [4.319, 2.971, 7.706], [0.516, 3.368, 5.224], [9.352, 5.043, 7.016], [6.929, 0.634, 9.855], [3.088, 4.637, 10.073], [2.767, 7.211, 0.816], [7.895, 3.685, 4.459], [1.062, 6.902, 8.431], [6.102, 5.397, 8.31], [9.05, 8.702, 9.353], [8.832, 6.001, 9.994]], "In": [[3.62, 1.893, 5.137], [4.848, 9.771, 1.157], [3.022, 5.399, 5.771], [4.956, 4.992, 2.968]], "O": [[2.295, 0.923, 9.03], [6.006, 3.461, 8.192], [8.093, 8.62, 7.698], [1.731, 2.001, 5.93], [3.726, 8.895, 5.358], [0.488, 2.766, 9.7], [8.768, 3.415, 7.977], [1.438, 8.45, 1.162], [6.307, 8.954, 2.694], [4.453, 6.301, 4.534], [9.416, 4.42, 5.154], [2.863, 9.035, 8.409], [7.847, 2.14, 10.429], [4.95, 6.381, 7.125], [2.134, 6.253, 9.838], [7.427, 5.478, 6.93], [8.038, 9.785, 10.447], [0.384, 3.191, 2.631], [1.296, 0.009, 3.704], [4.136, 3.714, 6.025], [0.883, 7.672, 3.765], [8.922, 8.519, 2.55], [8.628, 0.7, 2.919], [3.542, 9.122, 2.74], [9.111, 6.063, 3.113], [1.405, 4.917, 4.416], [6.456, 10.135, 5.251], [2.238, 6.878, 6.967], [2.838, 3.562, 8.557], [6.45, 6.228, 1.963], [9.428, 7.498, 0.244], [7.08, 6.443, 9.58], [9.959, 6.792, 6.104], [3.28, 3.349, 3.378], [10.015, 1.817, 4.731], [3.202, 0.77, 1.206], [6.481, 0.661, 1.433], [4.452, 7.903, 0.296], [4.85, 5.213, 9.851], [1.253, 9.586, 6.231], [5.456, 3.246, 1.753], [9.16, 9.918, 5.493], [2.615, 3.314, 0.801], [8.931, 4.445, 0.352], [0.068, 0.944, 7.667], [6.445, 4.711, 4.419], [8.229, 3.336, 2.684], [0.244, 8.608, 8.729], [7.318, 7.477, 4.939], [4.628, 0.941, 3.654], [4.357, 1.226, 7.1], [7.416, 2.193, 5.479], [5.125, 0.309, 9.879], [0.603, 0.699, 1.252], [0.622, 4.086, 6.972], [9.986, 5.925, 8.568], [0.617, 5.665, 1.729], [3.313, 5.666, 1.733], [5.232, 9.115, 7.757], [7.259, 0.784, 7.998]]}}, "run_times": ["melt and quench on the learned potential PET-MAD-S 1.6 (with VASP's single points, to correct its pressure), 6 runs (100 atoms): 2,172 to 3,222 s each on 16 vCPUs (AMD EPYC, Intel Xeon).", "r²SCAN+rVV10 relaxation in VASP, 6 runs (100 atoms): 636 to 1,522 s each on 16 vCPUs (AMD EPYC, Intel Xeon).", "r²SCAN response to a field in VASP, 4 runs (100 atoms): 1,965 to 2,255 s each on 16 vCPUs (AMD EPYC, Intel Xeon).", "r²SCAN+rVV10 force constants in VASP, 4 runs (100 atoms): 1,498 to 2,536 s each on 16 vCPUs (AMD EPYC).", "r²SCAN+rVV10 elastic constants in VASP, 6 runs (100 atoms): 1,906 to 3,358 s each on 16 vCPUs (AMD EPYC, Intel Xeon).", "HSE06 levels in VASP, 4 runs (100 atoms): 310 to 449 s each on 16 vCPUs (AMD EPYC, Intel Xeon).", "r²SCAN optical spectrum in VASP, 4 runs (100 atoms): 1,404 to 2,207 s each on 16 vCPUs (AMD EPYC, Intel Xeon)."]}